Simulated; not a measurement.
{"formula": "ReTc2N", "space_group": "P-6m2", "property": "orbital make-up of the electronic states", "method": {"name": "r²SCAN, with Löwdin's projections of the states", "program": "our DFT code", "known_error": "In our tests on 61 crystals, our DFT code and VASP agreed within 0.05 eV on a centre and 1 point on a share nine times in ten, but another choice of orbitals often changes a share by 10 to 60% of itself, and typically moves a centre by 0.1 eV, or by 0.3 for an early metal's d and 0.7 for a metal's p."}, "notes": ["Our DFT code projects the states on free atoms' orbitals, made orthogonal by Löwdin's method, and our own script averages over energy, so counts and shares are approximate.", "A shell's centre is the mean energy of the middle 80% of its filled states, over all its element's atoms, and its marks are the means around their 10% and 90% points. Its count includes its share of the bonds, so a formally empty shell has one too.", "What a shell has below the lowest energy that is counted, as in the 2s bands of N, O and F, is left out, so its count can be short.", "Energies are from the Fermi level, and states are counted down to −12 eV. A shell may have gaps between its marks, so its centre is a mean and needn't be a level. Weight in a distant band can pull a mark far out, and the centre too.", "Densities of states are of both spins, and are converged to about 5%, except beside narrow peaks and in dips. Those at the Fermi level are averaged over about 0.1 eV, so beside a steep edge they take in its tail.", "The rest of the states lies in shells that aren't named, such as most elements' outer s, or in no orbital, as between the atoms. Most metals' empty p shells aren't projected on, so their neighbours' counts and shares take in part of that weight.", "These states are calculated without spin–orbit coupling, which would split Re 5d."], "values": {"filled_shells": {"Re 5d": {"electrons_per_atom": 5.8, "centre_eV": -3.21, "lower_mark_eV": -5.5, "upper_mark_eV": -1.1}, "Tc 4d": {"electrons_per_atom": 5.8, "centre_eV": -3.35, "lower_mark_eV": -7.0, "upper_mark_eV": -0.8}, "N 2p": {"electrons_per_atom": 4.0, "centre_eV": -6.27, "lower_mark_eV": -8.2, "upper_mark_eV": -2.6}}, "states_at_the_fermi_level_per_eV_per_atom": 0.44, "mean_states_per_eV_per_atom_in_ranges_from_the_fermi_level": {"−1.5 to 0 eV": 0.63, "−0.3 to 0 eV": 0.5, "0 to 0.3 eV": 0.43, "0 to 1.5 eV": 0.52}, "shares_at_the_fermi_level_percent": {"Tc 4d": 68, "Re 5d": 23, "N 2p": 6, "the rest": 3}, "states_at_the_fermi_level_per_eV_per_atom_of_its_element": {"Re 5d": 0.41, "Tc 4d": 0.61, "N 2p": 0.11}}, "structure": {"cell": {"a": 2.802, "c": 7.061}, "sites": [["Re", "1a", 0, 0, 0], ["Tc", "2h", "1/3", "2/3", 0.3043], ["N", "1b", 0, 0, 0.5]], "relaxed_in": "r²SCAN", "starting_structure": "a calculated one from the Open Quantum Materials Database"}, "ground_state": {"method": "r²SCAN", "program": "our DFT code", "energy_above_hull_meV_per_atom": 0, "magnetic_order": "none"}, "notes_on_the_results": {"notes": ["Within 1.5 eV of the Fermi level the density of states, per eV and atom and averaged over about 0.1 eV, is highest (1.20) at the lower end of that range. Within 1.5 eV of the Fermi level it is lowest (0.42) at +0.30 eV."]}, "run_times": {"this_property": ["Our DFT code, r²SCAN single point with density of states (4 atoms, 1,125 k-points, 7,290-point k-mesh for the density of states): 36 s on 4 vCPUs (Intel Xeon)."]}}